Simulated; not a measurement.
{"formula": "Cu2Au5Ga", "space_group": "I4/mmm", "property": "relaxed structure and formation energy", "method": {"name": "r²SCAN", "program": "dft", "known_error": "On alloys and other crystals with few anions or none in our tests, it missed measured formation enthalpies by 0.05 eV per atom and volumes by 1.5% on average. Its competing phases and elements may have used any of our builds. Put on one zero, their energies agreed within 0.13 meV per atom in nine of ten, but about one magnetic run in fifty ended in another state."}, "notes": ["A learned potential took the relaxation's first steps, and DFT finished it. No distortion of lower symmetry was looked for, except any that an order of spins or orbitals brings, so the crystal may be unstable against one.", "The values with spin–orbit coupling rest on a further run, with no atom moved. All the others leave it out.", "The hull is built from a list of measured and predicted phases of these elements, in the same method. Most of those were relaxed by a learned potential and then loosely by DFT, which in a few left the potential's cell as it was.", "In our tests the cohesive energies of 22 transition metals missed by 0.4 eV per atom on average, and a compound carries its elements' errors in proportion.", "The states at the Fermi level are averaged over about 0.1 eV.", "A label such as Au1 counts that element's sites, in the structure's order.", "The formation energy is relative to fcc Cu, fcc Au and α-Ga.", "Our list of phases has no other structure of this formula, so none was compared."], "values": {"formation_energy_eV_per_atom": -0.042, "energy_above_hull_meV_per_atom": 49, "cohesive_energy_eV_per_atom": 3.51, "band_gap_eV": 0.0, "states_at_fermi_level_per_eV_per_atom": 0.29, "unenhanced_sommerfeld_coefficient_mJ_per_K2_per_mol_of_atoms": 0.68, "density_g_per_cm3": 15.43, "volume_Å3_per_atom": 15.89, "magnetic_order": "none", "formation_energy_with_spin_orbit_eV_per_atom": -0.051, "band_gap_with_spin_orbit_eV": 0.0, "states_at_fermi_level_with_spin_orbit_per_eV_per_atom": 0.32, "dimensions_of_bonding": 3, "is_polar": false, "nearest_neighbours_Å": {"Au–Au": 2.8, "Au–Ga": 2.8, "Cu–Au": 2.8}, "neighbours": {"Cu": "10 Au (8 at 2.80 and 2 at 2.86 Å) and 2 Ga at 2.86 Å [cuboctahedron]", "Au1": "8 Au at 2.80 Å and 4 Cu at 2.86 Å [cuboctahedron]", "Au2": "6 Au (2 at 2.80 and 4 at 2.86 Å), 4 Cu at 2.80 Å and 2 Ga at 2.80 Å [cuboctahedron]", "Ga": "8 Au at 2.80 Å and 4 Cu at 2.86 Å [cuboctahedron]"}, "shortest_distances_of_other_pairs_Å": {"Cu–Cu": 3.87}, "lowest_mixture_of_other_formulas": [{"formula": "CuAu2", "space_group": "I4/mmm", "share_of_atoms": 0.375, "formation_energy_eV_per_atom": -0.046, "structure_is_from": "Alexandria"}, {"formula": "Cu2Au3", "space_group": "I4/mmm", "share_of_atoms": 0.312, "formation_energy_eV_per_atom": -0.05, "structure_is_from": "Alexandria"}, {"formula": "Au3Ga2", "space_group": "Pnma", "share_of_atoms": 0.312, "formation_energy_eV_per_atom": -0.187, "structure_is_from": "Alexandria"}], "energy_above_that_mixture_meV_per_atom": 49}, "structure": {"cell": {"a": 5.729, "c": 7.748}, "sites": [["Cu", "4c", 0, 0.5, 0], ["Au", "2a", 0, 0, 0], ["Au", "8f", 0.25, 0.25, 0.25], ["Ga", "2b", 0, 0, 0.5]], "relaxed_in": "r²SCAN", "before_relaxation": {"source": "a calculated one from the Alexandria database", "space_group": "I4/mmm", "cell": {"a": 5.842, "c": 7.739}, "sites": [["Cu", "4c", 0, 0.5, 0], ["Au", "2a", 0, 0, 0], ["Au", "8f", 0.25, 0.25, 0.25], ["Ga", "2b", 0, 0, 0.5]]}}, "notes_on_the_results": {"notes": ["No lower state came from starting with parallel spins.", "Its electrons could fill whole bands, but these overlap the next by at least 1.62 eV."]}, "run_times": {"relaxation_and_ground_state": ["The learned potential PET-MAD, first guess at the structure, which DFT may not use (8 atoms): 14 s on 4 vCPUs (AMD EPYC).", "r²SCAN single point, 5 runs (8 atoms): from 8 s (75 k-points, spin-polarised) to 13 s (9×9×9 k-mesh) on 4 vCPUs (AMD EPYC), summing to 52 s.", "r²SCAN relaxation (8 atoms, 7×7×7 k-mesh, 5 steps): 15 s on 4 vCPUs (AMD EPYC).", "r²SCAN relaxation (8 atoms, 9×9×9 k-mesh, 7 steps): 15 s on 16 vCPUs (AMD EPYC).", "r²SCAN single point with band energies (8 atoms, 7×7×7 k-mesh, bands at 150 k-points): 20 s on 4 vCPUs (AMD EPYC).", "r²SCAN single point with density of states (8 atoms, 5×5×5 k-mesh, 10×10×10 k-mesh for the density of states): 16 s on 4 vCPUs (AMD EPYC).", "r²SCAN+SOC single point with density of states (8 atoms, 5×5×5 k-mesh, 10×10×10 k-mesh for the density of states): 20 s on 16 vCPUs (AMD EPYC).", "Together these used 17 vCPU-minutes."]}}